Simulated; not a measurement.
{"formula": "Cr5Si3", "space_group": "I4/mcm", "property": "a calculation that gave no result", "of": {"calculation": "the Boltzmann equation for a metal", "settings": {"spin-orbit": false, "functional": "r2SCAN"}}, "method": {"name": "An attempt at harmonic phonons and their coupling to the electrons by linear response in r²SCAN, without spin–orbit coupling, and then at the Boltzmann equation", "program": "dft"}, "notes": ["The remaining notes are on the crystal's structure and ground state.", "A real form can lie above another if it is made at high pressure or temperature. DFT can also misrank two forms, as r²SCAN puts rutile above anatase, and hcp Co above bcc.", "r²SCAN puts the magnetic metals Cr, Fe and Co too low in energy beside many of their compounds, so one that has been made can seem unstable, most of all where that element is among its competing phases.", "r²SCAN can give a metal moments that are too large, or that the real one lacks, and can choose the wrong order."], "caution": "The crystal's structure or ground state is in some doubt; see the notes after the results.", "structure": {"cell": {"a": 9.172, "c": 4.637}, "sites": [["Cr", "4b", 0, 0.5, 0.25], ["Cr", "16k", 0.078, 0.2262, 0], ["Si", "4a", 0, 0, 0.25], ["Si", "8h", 0.1647, 0.6647, 0]], "relaxed_in": "r²SCAN", "starting_structure": "a measured one from the Crystallography Open Database"}, "ground_state": {"method": "r²SCAN", "program": "dft", "energy_above_hull_meV_per_atom": 26, "magnetic_order": "antiferromagnetic"}, "notes_on_the_results": {"notes": ["It was stopped before it finished.", "The remaining notes are on the crystal's structure and ground state.", "The crystal lies 26 meV per atom above another structure of this formula, one built by analogy with a form of Mn₅Si₃, in space group P6_3/mcm.", "In its magnetic order, a distortion strains the crystal by up to 0.6% and shifts atoms by up to 0.04 Å, which is averaged out in the structure that is given."]}, "run_times": {"this_calculation": ["r²SCAN single point (16 atoms, 45 k-points): 7 s on 4 vCPUs (AMD EPYC).", "r²SCAN single point (16 atoms, 648 k-points): 9 s on 16 vCPUs (AMD EPYC).", "r²SCAN relaxation (16 atoms, 192 k-points, 6 steps): 13 s on 16 vCPUs (AMD EPYC).", "r²SCAN DFPT electron–phonon coupling with its ground state, Boltzmann resistivity and Eliashberg equations, unfinished (16 atoms, 6×6×6 k-mesh, 3×3×3 q-mesh): 20 h on 60 vCPUs (Intel Xeon).", "Together these used 1200 vCPU-hours."]}}